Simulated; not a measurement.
{"formula": "BiTiBO5", "space_group": "C2/c", "property": "band gap under pressure", "method": {"name": "r²SCAN, from cells of slightly less and more volume with the shape and atoms relaxed, at 0 K", "program": "dft", "known_error": "In our tests of r²SCAN on nine mostly stiff crystals without moments, the gap's dE/d ln V was on average 1.0 eV from the measured one and its dE/dP 7 meV per GPa, though a soft crystal's error per GPa can be many times that."}, "notes": ["The slopes leave out spin–orbit coupling, which can change them."], "caution": "Some of these results are doubtful; see the notes after them.", "structure": {"cell": {"a": 6.373, "b": 8.538, "c": 6.892, "beta": 112.89}, "sites": [["Bi", "4e", 0, 0.3402, 0.25], ["Ti", "4a", 0, 0, 0], ["B", "4e", 0, 0.6821, 0.25], ["O", "4e", 0, 0.0747, 0.25], ["O", "8f", 0.0947, 0.2174, 0.6239], ["O", "8f", 0.1766, 0.4235, 0.903]], "relaxed_in": "r²SCAN", "starting_structure": "a calculated one from the Alexandria database"}, "values": {"gap_slope_with_pressure_meV_per_GPa": -4.1, "gap_slope_with_log_volume_eV": 0.7, "least_direct_gap_slope_with_log_volume_eV": 0.63, "hydrostatic_bulk_modulus_GPa": 173}, "ground_state": {"method": "r²SCAN", "program": "dft", "energy_above_hull_meV_per_atom": 92, "band_gap_eV": 2.31, "band_gap_with_spin_orbit_eV": 2.26, "magnetic_order": "none"}, "notes_on_the_results": {"notes": ["With 2% less and more volume (steps of 0.02 in ln V), and the shape and atoms relaxed, the pressure changes by +3.61 and −3.31 GPa, which is a bulk modulus of 173 GPa. Each 1% of volume changes a by 0.48%, b by 0.18% and c by 0.45%, and the angles too.", "The r²SCAN gap changes by −16 meV when squeezed and by +12 meV when stretched, so dE/d ln V is 0.70 eV and dE/dP is −4.1 meV per GPa.", "The least direct gap changes by −14 meV when squeezed and by +11 meV when stretched, so its dE/d ln V is 0.63 eV and its dE/dP is −3.6 meV per GPa.", "A small strain leads to a lower energy, so the structure may be unstable, and these results are for it with its symmetry kept.", "A slope of under 1 eV in the volume is within the method's error, so even its sign is unsure.", "The remaining notes are on the crystal's structure and ground state.", "Without spin–orbit coupling, a wide gap in r²SCAN of an oxide of Bi is typically within about 10% of the measured edge of absorption."]}, "run_times": {"this_property": ["r²SCAN relaxation in a fixed cell, 7 runs (16 atoms, 245 k-points): from 7 s (3 steps) to 28 s (5 steps) on 16 vCPUs, summing to 2.1 min.", "r²SCAN single point with band energies, 3 runs (16 atoms): from 21 s (48 k-points, bands at 52 k-points) to 23 s (63 k-points, bands at 56 k-points) on 4 vCPUs (Intel Xeon), summing to 67 s.", "Together these used 38 vCPU-minutes."]}}